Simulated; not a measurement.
{"formula": "La6Ir3Sb", "space_group": "P2_1/m", "property": "electric field gradients and quadrupole couplings", "method": {"name": "r²SCAN", "program": "dft", "known_error": "These runs use's own PAW data, which differ from the ground state's."}, "notes": ["The gradients are for atoms at rest. Vzz is the tensor's principal value of largest size. A coupling is the size of eQVzz/h, for the isotope's tabulated quadrupole moment Q (Stone, IAEA, INDC(NDS)-0833, 2021). A site's number counts its element's sites in the structure's order.", "Spin–orbit coupling is left out, which can move the gradients at and beside Ir and Sb. In our tests it moved some heavy elements' by next to nothing, and Bi's in Bi₂Se₃ by over half."], "caution": "Some of these results are doubtful; see the notes after them.", "structure": {"cell": {"a": 11.971, "b": 4.325, "c": 12.371, "beta": 107.37}, "sites": [["La", "2e", 0.0327, 0.25, 0.3961], ["La", "2e", 0.1055, 0.25, 0.9464], ["La", "2e", 0.359, 0.25, 0.5421], ["La", "2e", 0.5801, 0.25, 0.9119], ["La", "2e", 0.7182, 0.25, 0.2308], ["La", "2e", 0.7906, 0.25, 0.7386], ["Ir", "2e", 0.0414, 0.25, 0.1666], ["Ir", "2e", 0.3432, 0.25, 0.9176], ["Ir", "2e", 0.8169, 0.25, 0.5025], ["Sb", "2e", 0.4449, 0.25, 0.3085]], "relaxed_in": "r²SCAN", "starting_structure": "a calculated one from the Alexandria database"}, "values": {"sites": {"La1": {"Vzz_1e21_V_per_m2": -2.95, "asymmetry": 0.81, "isotope": "139La", "quadrupole_coupling_size_MHz": 14.7, "highest_NQR_line_MHz": 2.93}, "La2": {"Vzz_1e21_V_per_m2": -4.11, "asymmetry": 0.77, "isotope": "139La", "quadrupole_coupling_size_MHz": 20.5, "highest_NQR_line_MHz": 4.11}, "La3": {"Vzz_1e21_V_per_m2": 9.44, "asymmetry": 0.02, "isotope": "139La", "quadrupole_coupling_size_MHz": 47.0, "highest_NQR_line_MHz": 10.1}, "La4": {"Vzz_1e21_V_per_m2": 12.6, "asymmetry": 0.14, "isotope": "139La", "quadrupole_coupling_size_MHz": 62.9, "highest_NQR_line_MHz": 13.5}, "La5": {"Vzz_1e21_V_per_m2": -5.06, "asymmetry": 0.47, "isotope": "139La", "quadrupole_coupling_size_MHz": 25.2, "highest_NQR_line_MHz": 5.28}, "La6": {"Vzz_1e21_V_per_m2": 10.2, "asymmetry": 0.1, "isotope": "139La", "quadrupole_coupling_size_MHz": 50.8, "highest_NQR_line_MHz": 10.9}, "Ir1": {"Vzz_1e21_V_per_m2": -17.6, "asymmetry": 0.06, "Vzz_axis": "at 57° to its shortest bond (to La)", "isotope": "191Ir", "quadrupole_coupling_size_MHz": 347, "highest_NQR_line_MHz": 173}, "Ir2": {"Vzz_1e21_V_per_m2": 15.3, "asymmetry": 0.64, "Vzz_axis": "along b", "isotope": "191Ir", "quadrupole_coupling_size_MHz": 302, "highest_NQR_line_MHz": 161}, "Ir3": {"Vzz_1e21_V_per_m2": -23.2, "asymmetry": 0.3, "Vzz_axis": "towards a neighbouring La", "isotope": "191Ir", "quadrupole_coupling_size_MHz": 458, "highest_NQR_line_MHz": 232}, "Sb": {"Vzz_1e21_V_per_m2": 5.24, "asymmetry": 0.5, "isotope": "121Sb", "quadrupole_coupling_size_MHz": 68.8, "highest_NQR_line_MHz": 19.7}}}, "ground_state": {"method": "r²SCAN", "program": "dft", "energy_above_hull_meV_per_atom": 6, "magnetic_order": "none"}, "notes_on_the_results": {"notes": ["By Löwdin's projections in the DFT code, Ir1's d orbitals hold 8.17 electrons, and dxy + dx²−y² − (dxz + dyz)/2 − dz² is −0.04, with z along the axis of Vzz; Ir2's d orbitals hold 8.11 electrons, and dxy + dx²−y² − (dxz + dyz)/2 − dz² is +0.02, with z along the axis of Vzz; Ir3's d orbitals hold 8.12 electrons, and dxy + dx²−y² − (dxz + dyz)/2 − dz² is 0.00, with z along the axis of Vzz. These counts move charge from anions to cations, so they compare only between sites with like neighbours, and to about 0.03 electron. A positive imbalance makes Vzz more positive, but uneven p orbitals, which aren't counted, often outweigh it.", "The gradient at Ir1, Ir2 and Ir3 is less sure than the known error says.", "At La1, La2, La3, La4, La5, La6 and Sb, a coarser mesh of k-points may change the gradient by up to a quarter, or by 0.04 × 10²¹ V/m² where it is small.", "Where the asymmetry is near 1, Vzz's sign and axis say little."]}, "run_times": {"this_property": ["r²SCAN single point with electric field gradients (20 atoms, 336 k-points): 2.7 min on 16 vCPUs (Intel Xeon).", "r²SCAN single point with electric field gradients on a coarser k-mesh as a check (20 atoms, 144 k-points): 3.7 min on 4 vCPUs (Intel Xeon).", "r²SCAN single point (20 atoms, 144 k-points): 28 s on 16 vCPUs (AMD EPYC).", "Together these used 65 vCPU-minutes."]}}